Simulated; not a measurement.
{"formula": "CsHgAuS2", "space_group": "Cmme", "property": "band gap", "method": {"name": "HSE06, without phonons or spin–orbit coupling, but for the values that name the coupling", "program": "dft", "known_error": "In our tests on 150 semiconductors to which it gave 1 to 4 eV, HSE06 missed the measured gap by 0.3 eV on average, and was up to about 1 eV too narrow in ionic ones."}, "notes": ["The change that spin–orbit coupling makes to the gap is from HSE06 made self-consistent with it.", "In our tests on 16 gaps under 4 eV, HSE06 with the coupling was 0.2 eV narrower than measured on average, and it can be 1 eV narrower in an ionic crystal.", "Coordinates of k are in the reciprocal axes of the conventional cell."], "values": {"band_gap_eV": 2.47, "gap_type": "indirect", "valence_top_at": "zone-boundary point k = (0, 0, 0.5)", "conduction_bottom_at": "Γ", "least_direct_gap_eV": 2.58, "least_direct_gap_at": "zone-boundary point k = (0, 0, 0.5)", "band_gap_with_spin_orbit_eV": 2.42, "least_direct_gap_with_spin_orbit_eV": 2.51}, "structure": {"cell": {"a": 6.638, "b": 13.571, "c": 6.243}, "sites": [["Cs", "4g", 0, 0.25, 0.2633], ["Hg", "4a", 0.25, 0, 0], ["Au", "4d", 0, 0, 0.5], ["S", "8m", 0, 0.1102, 0.7821]], "relaxed_in": "r²SCAN+rVV10", "starting_structure": "a calculated one, made by putting other elements into a structure from the Materials Project or the Crystallography Open Database and relaxing it with the learned potential PET-OMat"}, "ground_state": {"method": "r²SCAN+rVV10", "program": "dft", "energy_above_hull_meV_per_atom": 10, "band_gap_eV": 1.89, "band_gap_with_spin_orbit_eV": 1.83, "magnetic_order": "none"}, "run_times": {"this_property": ["HSE06 single point with band energies, 2 runs (10 atoms): 15 s (3×3×3 k-mesh, bands at 1 k-point) and 27 s (36 k-points, bands at 5 k-points) on 16 vCPUs (Intel Xeon).", "HSE06+SOC single point with band energies (10 atoms, 3×3×3 k-mesh, bands at 1 k-point): 2.3 min on 16 vCPUs (Intel Xeon).", "Together these used 47 vCPU-minutes."]}}